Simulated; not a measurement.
{"formula": "Ti3Pd5", "space_group": "P4/mmm", "property": "optical response and colour of a metal", "method": {"name": "r²SCAN", "program": "dft", "known_error": "In our tests on 21 metals, its reflectance near 633 nm missed the measured one by 4 percentage points in the median, but by 19 to 28 in copper, TiN and AuAl₂, and in an earlier test by 38 in VN."}, "notes": ["The spectrum is that of independent particles, without local fields or spin–orbit coupling. The free electrons' damping isn't calculated, but taken as 0.1 eV. The transitions between bands are smeared by 0.1 eV, and their lifetimes, which would smooth peaks and dips, are left out.", "A reflectance is a flat surface's at normal incidence, and the colour is that of its mirror reflection in daylight. They and ε are means over polarisations. The film is free-standing and has that mean ε, and the sunlight is AM1.5G. The sphere is far smaller than the wavelength, and a value for a range is a mean over photon energy.", "The lowest plasmon is taken as the first energy at which ε₁ rises through zero with an ε₂ under 2, or under 5 if that zero is sharp. The strongest peak of energy loss can lie far higher. Over 8 eV ε₁ often grazes zero, so the plasmon can be many eV wide, and another zero could have counted. Its energy hasn't been tested against measurement."], "values": {"unscreened_plasma_energy_of_free_electrons_eV": 3.76, "least_unscreened_plasma_energy_over_polarisations_eV": 2.69, "polarisation_of_plasmon_and_onset": "across c", "lowest_plasmon_eV": 10.89, "interband_onset_eV": null, "reflectance_percent": {"450 nm": 49, "550 nm": 51, "633 nm": 47, "650 nm": 46}, "permittivity_at_633_nm": {"ε1": 13, "ε2": 18}, "interband_ε2": {"0.5 eV": 76, "0.75 eV": 28, "1 eV": 16, "1.25 eV": 15, "1.5 eV": 12, "2 eV": 18, "3 eV": 21, "5 eV": 8.8}, "colour_CIELAB": {"L*": 76, "a*": -3, "b*": 1, "C*": 3}, "sunlight_absorbed_by_an_opaque_piece_percent": 48, "daylight_through_a_10_nm_film_percent": 20, "width_of_hyperbolic_range_eV": 0.0, "absorption_of_a_small_sphere_in_water_um2_per_um3": {"400 to 700 nm": 9.0, "700 to 1350 nm": 6.4}, "mean_interband_ε2_from_800_to_2500_nm": 25}, "structure": {"cell": {"a": 3.279, "c": 11.428}, "sites": [["Ti", "1a", 0, 0, 0], ["Ti", "2h", 0.5, 0.5, 0.3629], ["Pd", "1b", 0, 0, 0.5], ["Pd", "2g", 0, 0, 0.2576], ["Pd", "2h", 0.5, 0.5, 0.1196]], "relaxed_in": "r²SCAN", "starting_structure": "a calculated one from the Materials Project"}, "ground_state": {"method": "r²SCAN", "program": "dft", "energy_above_hull_meV_per_atom": 0, "magnetic_order": "none"}, "notes_on_the_results": {"notes": ["The free electrons' plasma energy is 3.76 eV (4.2 across c and 2.7 along c). The plasmon is given for light polarised across c, where the crystal conducts best. That polarisation's ε₁ first rises through zero at 1.42 eV, but with an ε₂ of 14 that is too damped to count as a plasmon. The lowest zero that is sharp, or has little loss, is the plasmon at 10.89 eV.", "Up to 8 eV, the mean ε₂ of the transitions between bands has a local peak of 28 at 3.5 eV. For light polarised across c, the ε₂ of the transitions between bands is already over 1 at 0.3 eV, the lowest energy that is looked at, so no onset is given. A clear window, in which it stays under 1 just above the plasmon, is looked for only where the plasmon lies under 5 eV.", "At 633 nm, by axis, ε is 13 + 14i across c and 12 + 27i along c. Depending on the polarisation, it reflects 43% across c and 54% along c, a contrast of 11 points.", "Between 0.5 and 5 eV, a small sphere of it in water absorbs with its most prominent peak at 1.43 eV, where its cross-section for each volume is 7.8 μm² per μm³ and ε is 0.19 + 14i for the polarisation that absorbs most. By 5 eV that cross-section has risen further, to 58. The sphere's plasmon needs ε₁ near −3.5 and a small ε₂.", "From 0.84 eV to 1.42 eV, ε₁ is negative for one polarisation and positive for another. But to count as hyperbolic it has to be larger in size than ε₂ in both, and no such range is 0.05 eV wide. Within that stretch it comes nearest at 1.03 eV, where ε is −9.1 + 19i across c and 6.9 + 14i along c."]}, "run_times": {"this_property": ["r²SCAN single point with independent-particle optics (8 atoms, 484 k-points, 78 empty bands): 23 min on 4 vCPUs (AMD EPYC)."]}}